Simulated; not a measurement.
{"formula": "LaCu2Au4", "space_group": "I4/mmm", "property": "plasma frequency and Fermi velocity", "method": {"name": "r²SCAN", "program": "The DFT code and BoltzTraP2 26.3.1", "known_error": "In our tests on 28 metals, its plasma frequencies missed the measured ones by 13% in the median and were mostly too high, most of all in the magnets Fe and FeSn, at 1.7 and 2.6 times the measured."}, "notes": ["BoltzTraP2 interpolated the bands from 434 irreducible k-points. The sums over the Fermi surface are at 300 K, without spin–orbit coupling. The plasma frequency is Drude's, unscreened. All electrons are taken to have one mean free path λ, which isn't calculated. Correlations that make electrons heavier are left out."], "values": {"plasma_frequency_eV": 4.49, "rms_fermi_velocity_1e5_m_per_s": 5.06, "resistivity_times_mean_free_path_1e-16_ohm_m2": 13.8, "lowest_plasma_frequency_eV": 4.37, "highest_plasma_frequency_eV": 4.55, "resistivity_times_mean_free_path_along_best_axis_1e-16_ohm_m2": 12.6, "resistivity_times_mean_free_path_along_worst_axis_1e-16_ohm_m2": 14.5}, "structure": {"cell": {"a": 7.032, "c": 5.242}, "sites": [["La", "2a", 0, 0, 0], ["Cu", "4d", 0, 0.5, 0.25], ["Au", "8h", 0.301, 0.301, 0]], "relaxed_in": "r²SCAN", "starting_structure": "a calculated one from the Alexandria database"}, "ground_state": {"method": "r²SCAN", "program": "dft", "energy_above_hull_meV_per_atom": 73, "magnetic_order": "none"}, "notes_on_the_results": {"notes": ["The plasma frequency is 4.55 eV in the ab plane and 4.37 along c, with a root mean square of 4.49. On their own k-mesh, these sums have 0.56 states per eV and atom at the Fermi level.", "The resistivity times λ is 14.5 × 10⁻¹⁶ Ω m² in the ab plane and 12.6 along c, with a harmonic mean of 13.8."]}, "run_times": {"this_property": ["r²SCAN single point with band energies, 2 runs (7 atoms, 320 k-points): 15 s (bands at 75 k-points) and 24 s (bands at 196 k-points) on 4 vCPUs (AMD EPYC).", "r²SCAN single point with band energies, 3 runs (7 atoms, 320 k-points): from 14 s to 14 s (both of those: bands at 320 k-points) on 16 vCPUs (AMD EPYC), summing to 42 s.", "BoltzTraP2, band interpolation and Boltzmann transport, 3 runs (7 atoms, 5 bands): from 8 s (75 irreducible k-points) to 11 s (434 irreducible k-points) on 4 vCPUs (AMD EPYC), summing to 27 s.", "Together these used 16 vCPU-minutes."]}}